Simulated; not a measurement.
{"formula": "Cs6SI4", "space_group": "R-3c", "property": "electric field gradients and quadrupole couplings", "method": {"name": "r²SCAN+rVV10", "program": "dft", "known_error": "In our tests on 74 crystals, 83 quadrupole couplings of various elements lay typically 10% from the measured ones, and within 25% four times in five, though small ones can be far off."}, "notes": ["The gradients are for atoms at rest. Vzz is the tensor's principal value of largest size. A coupling is the size of eQVzz/h, for the isotope's tabulated quadrupole moment Q (Stone, IAEA, INDC(NDS)-0833, 2021). A site's number counts its element's sites in the structure's order.", "Spin–orbit coupling is left out, which can move the gradients at and beside I. In our tests it moved some heavy elements' by next to nothing, and Bi's in Bi₂Se₃ by over half.", "The remaining notes are on the crystal's structure and ground state.", "The gap in r²SCAN+rVV10 is typically 20 to 30% too narrow, by our tests."], "values": {"sites": {"Cs": {"Vzz_1e21_V_per_m2": -7.37, "asymmetry": 0.42, "isotope": "133Cs", "quadrupole_coupling_size_MHz": 0.611, "highest_NQR_line_MHz": 0.129}, "S": {"Vzz_1e21_V_per_m2": -0.069, "asymmetry": 0.0, "isotope": "33S", "quadrupole_coupling_size_MHz": 0.116, "highest_NQR_line_MHz": 0.058}, "I1": {"Vzz_1e21_V_per_m2": -3.91, "asymmetry": 0.0, "Vzz_axis": "along c", "isotope": "127I", "quadrupole_coupling_size_MHz": 65.1, "highest_NQR_line_MHz": 19.5}, "I2": {"Vzz_1e21_V_per_m2": -2.62, "asymmetry": 0.08, "Vzz_axis": "at 25° to its shortest bond (to Cs)", "isotope": "127I", "quadrupole_coupling_size_MHz": 43.5, "highest_NQR_line_MHz": 13.0}}}, "structure": {"cell": {"a": 14.526, "c": 18.663}, "sites": [["Cs", "36f", 0.0317, 0.1965, 0.3973], ["S", "6b", 0, 0, 0], ["I", "6a", 0, 0, 0.25], ["I", "18e", 0.3813, 0, 0.25]], "relaxed_in": "r²SCAN+rVV10", "starting_structure": "a calculated one from the Alexandria database"}, "ground_state": {"method": "r²SCAN+rVV10", "program": "dft", "energy_above_hull_meV_per_atom": 40, "magnetic_order": "none"}, "notes_on_the_results": {"notes": ["By Löwdin's projections, I1's p orbital along the axis of Vzz holds 1.76 electrons, and the two across it 1.81 each on average; I2's p orbital along the axis of Vzz holds 1.78 electrons, and the two across it 1.80 each on average. These counts move charge from anions to cations, so they compare only between sites with like neighbours, and to about 0.03 electron. In our tests an imbalance of under 0.2 electron followed the gradient poorly."]}, "run_times": {"this_property": ["r²SCAN+rVV10 single point with electric field gradients (22 atoms, 50 k-points): 26 s on 16 vCPUs (Intel Xeon).", "r²SCAN+rVV10 single point (22 atoms, 50 k-points): 29 s on 16 vCPUs (Intel Xeon).", "Together these used 15 vCPU-minutes."]}}